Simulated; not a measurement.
{"formula": "K2SrMnF6", "space_group": "P2_1/c", "property": "Bader charges", "method": {"name": "r²SCAN+U (U = 1.7 eV on Mn), with Bader's analysis of the density", "program": "our DFT code", "known_error": "In our tests on over 100 crystals, our DFT code's and VASP's mean charges of an element differed by 0.01 e in the median, and by about 0.3 e at most, in perchlorates, where our DFT code's match a calculation with all the electrons."}, "notes": ["A Bader charge is not an oxidation state: in a salt it's usually smaller, and in an alloy it also counts how the atoms share the space.", "Our own script averages the atoms' charges, and gives any maximum of the density on a bond between two like atoms of a non-metal or metalloid to those atoms.", "The remaining notes are on the crystal's structure and ground state.", "In our tests on five chlorides and bromides, the gap in r²SCAN with a U was up to 1.5 eV too narrow. We have tested no fluoride, whose gap may be several eV too narrow.", "r²SCAN+U can choose the wrong magnetic order, or give one to a crystal that really has none."], "caution": "The crystal's structure or ground state is in some doubt; see the notes after the results.", "values": {"mean_charges_e": {"K": 0.89, "Sr": 1.69, "Mn": 1.64, "F": -0.85}, "mean_basin_volumes_Å3": {"K": 19.6, "Sr": 16.7, "Mn": 10.0, "F": 16.9}}, "structure": {"cell": {"a": 6.121, "b": 6.263, "c": 10.599, "beta": 124.75}, "sites": [["K", "4e", 0.2641, 0.0465, 0.7505], ["Sr", "2a", 0, 0, 0], ["Mn", "2d", 0.5, 0, 0.5], ["F", "4e", 0.1761, 0.0324, 0.2661], ["F", "4e", 0.2689, 0.6946, 0.0461], ["F", "4e", 0.3594, 0.2228, 0.0503]], "relaxed_in": "r²SCAN+U (U = 1.7 eV on Mn)", "starting_structure": "a calculated one from the Alexandria database"}, "ground_state": {"method": "r²SCAN+U", "program": "our DFT code", "energy_above_hull_meV_per_atom": 44, "magnetic_order": "ferromagnetic", "kind_of_order_is_decided_in_this_method": false}, "notes_on_the_results": {"notes": ["The remaining notes are on the crystal's structure and ground state.", "The magnetic order is undecided, since the lowest states are too close to rank with confidence.", "The gap depends on the order: in r²SCAN+U and on the same k-points, another state, with opposed spins and no net moment, has a gap that is 0.13 eV wider."]}, "run_times": {"this_property": ["Our DFT code, r²SCAN+U single point with Bader charges (20 atoms, 120 k-points, spin-polarised): 28 s on 16 vCPUs (Intel Xeon)."]}}